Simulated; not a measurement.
{"material": "amorphous Ge₄₄Se₄₄Te₁₂", "nominal_atomic_percent": {"Ge": 44.0, "Se": 44.0, "Te": 12.0}, "how_its_cells_were_made": "A learned potential (a NEP) cooled 6 melts of about 100 atoms (starting temperature 1200 K) at 0.7 K/ps, under 0.3 GPa, and another, PET-MAD, annealed them. VASP, in r²SCAN+rVV10 without spin, then relaxed each glass's atoms and volume at 0 K. The melts were cooled under a load, which was chosen to bring six trial glasses near their measured densities. So fast a quench leaves more disorder than a real glass has, and the composition may really crystallise or unmix.", "cell": "Number 5 of 6. One cell's values scatter about the glass's.", "atoms_in_the_cell": {"Ge": 44, "Se": 44, "Te": 12}, "structure": {"method": "A learned potential's quench, last relaxed in r²SCAN+rVV10 by our DFT code.", "cubic_cell_side_angstrom": 14.191, "positions_angstrom": {"Ge": [[0.22, 8.43, 11.22], [11.55, 11.47, 10.11], [3.85, 7.58, 10.33], [4.84, 0.15, 3.17], [3.5, 4.7, 0.56], [9.89, 8.36, 5.94], [10.73, 12.27, 1.9], [14.15, 2.83, 13.26], [10.92, 0.77, 10.15], [2.9, 5.93, 4.59], [9.26, 1.22, 6.41], [8.62, 4.37, 6.25], [3.61, 8.07, 1.95], [10.9, 9.03, 2.91], [9.74, 2.73, 13.76], [0.77, 0.91, 7.85], [12.26, 7.42, 1.1], [3.97, 13.81, 8.16], [8.25, 13.68, 4.58], [5.68, 14.02, 13.45], [6.16, 5.04, 12.12], [6.39, 9.46, 13.2], [11.05, 10.03, 13.29], [5.13, 12.42, 9.98], [5.6, 8.75, 9.06], [5.46, 1.96, 5.93], [4.84, 2.31, 10.27], [2.22, 5.75, 9.6], [5.21, 10.99, 1.89], [12.17, 13.22, 4.43], [5.54, 3.24, 13.92], [4.0, 10.44, 12.85], [10.12, 6.2, 7.06], [12.94, 5.89, 8.34], [11.44, 11.46, 6.21], [1.32, 3.24, 11.03], [9.37, 6.46, 13.41], [5.13, 9.16, 5.23], [5.79, 6.83, 6.06], [0.17, 4.74, 2.55], [2.47, 6.94, 13.89], [13.09, 0.11, 11.34], [1.67, 13.37, 4.63], [12.03, 3.73, 0.02]], "Se": [[12.09, 4.14, 2.4], [6.97, 5.16, 4.79], [0.49, 6.93, 1.73], [10.88, 9.36, 10.98], [1.91, 12.88, 7.17], [4.77, 7.09, 12.51], [9.67, 12.92, 10.33], [2.82, 8.38, 4.41], [12.22, 5.59, 6.08], [9.29, 10.89, 3.12], [3.11, 1.25, 4.43], [12.83, 11.74, 8.15], [8.77, 0.84, 0.39], [3.78, 2.19, 12.4], [3.81, 12.75, 12.12], [10.43, 0.2, 3.07], [5.78, 13.77, 6.57], [4.28, 9.89, 7.47], [3.84, 5.51, 6.72], [5.97, 8.75, 2.14], [1.02, 6.09, 11.87], [3.91, 0.21, 1.05], [13.8, 0.65, 4.96], [7.15, 7.26, 7.98], [9.96, 3.0, 4.89], [13.17, 9.43, 14.14], [4.36, 5.19, 2.83], [12.99, 11.89, 2.6], [11.29, 1.27, 7.83], [7.72, 2.67, 7.68], [5.2, 12.11, 4.0], [13.28, 0.61, 13.64], [2.58, 9.6, 10.98], [6.74, 11.85, 0.28], [10.83, 6.45, 9.3], [6.85, 1.42, 3.61], [5.61, 4.52, 9.85], [9.22, 7.51, 3.84], [9.3, 8.69, 0.17], [10.35, 12.29, 13.74], [0.93, 4.62, 4.81], [1.05, 0.69, 10.44], [8.16, 6.19, 11.4], [13.35, 11.96, 11.54]], "Te": [[9.75, 2.93, 11.09], [1.56, 2.92, 1.24], [8.46, 4.73, 0.88], [11.87, 5.98, 12.79], [12.37, 9.14, 5.39], [6.65, 0.45, 10.22], [0.62, 7.73, 8.46], [2.71, 10.66, 1.01], [7.09, 10.24, 10.63], [13.57, 3.54, 9.16], [3.25, 2.3, 8.14], [9.06, 10.64, 6.97]]}}, "density": {"method": "The volume that VASP's r²SCAN+rVV10 gave after the learned potential's quench.", "known_error": "It was about 4% under the measured density in 32 chalcogenide glasses and films.", "g_per_cm3": 4.77}, "thermal_conductivity": {"method": "Calculated by the harmonic theory of Allen and Feldman, in r²SCAN+rVV10 without spin, by our plane-wave PAW DFT code. That relaxed the cell's atoms again at its volume, to 0.003 eV/Å, and found its force constants by perturbation theory, at 300 eV and Γ. They were interpolated to 4×4×4 wavevectors, with the long-ranged forces of the Born charges. A mode's diffusivity sums its couplings to the others by the heat flux, and we gave that sum's delta function a Gaussian's standard deviation of 0.39 meV, which is four spacings of the lower half of the modes. The modes have Bose–Einstein statistics, and the structure is frozen at every temperature. Anharmonicity, the long free paths of sound waves, any electrons' heat and a film's interfaces are left out.", "known_error": "It usually reads low, and it failed its check on changes. For about 35 chalcogenide glasses and films at room temperature, it gave a median of about 0.75 of the measured value, and 0.6 to 1.15 for eight in ten. Most bulk selenides read about 0.7, as did Ge₂Sb₂Te₅, the best-measured film, while one laboratory's films and two Te-rich glasses mostly read high. It followed the changes among bulk Ge–Ga–Se glasses, but among like tellurides it did worse than assuming none. Other temperatures are unchecked, and many such glasses soften or crystallise below 600 K.", "at_300_k_w_per_m_k": 0.18, "along_x_y_and_z_at_300_k_w_per_m_k": [0.167, 0.183, 0.191], "by_temperature_w_per_m_k": {"100 K": 0.162, "150 K": 0.172, "200 K": 0.177, "250 K": 0.179, "300 K": 0.18, "400 K": 0.182, "500 K": 0.182, "600 K": 0.183}}, "dielectric_response": {"method": "Perturbation theory in r²SCAN+rVV10 by our DFT code, on one shifted k-point, with the ions' part from the harmonic modes at Γ. One soft mode can dominate that part in a cell.", "known_error": "These weren't checked against measurements, and defect levels in a quenched cell's gap can inflate them. In 99 chalcogenide cells the electronic constant was a median 6% above that of a method in VASP, and the static one 9%. In this cell, the program warned that the k-points may be too few for this response.", "electronic_dielectric_constant": 10.4, "static_dielectric_constant": 18.8, "mean_born_charges_e": {"Ge": 2.19, "Se": -1.8, "Te": -1.43}}, "run_times": ["r²SCAN+rVV10 relaxation, perturbation theory with a field and Allen–Feldman sums in our DFT code (100 atoms): 1,062 s on 16 vCPUs (AMD EPYC)."]}